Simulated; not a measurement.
{"formula": "GeSiON2", "space_group": "Cm", "property": "relaxed structure and formation energy", "method": {"name": "r²SCAN", "program": "dft", "known_error": "On compounds other than oxides and halides in our tests, it missed measured formation enthalpies by 0.06 eV per atom and volumes by 1.6% on average. Its competing phases and elements may have used any of our builds. Put on one zero, their energies agreed within 0.13 meV per atom in nine of ten, but about one magnetic run in fifty ended in another state."}, "notes": ["A learned potential took the relaxation's first steps, and DFT finished it. No distortion of lower symmetry was looked for, except any that an order of spins or orbitals brings, so the crystal may be unstable against one.", "The hull is built from a list of measured and predicted phases of these elements, in the same method. Most of those were relaxed by a learned potential and then loosely by DFT, which in a few left the potential's cell as it was.", "A label such as O1 counts that element's sites, in the structure's order.", "The relaxed crystal is itself among the listed phases, one from the Materials Project.", "The gap in r²SCAN is typically 20 to 30% too narrow, by our tests."], "values": {"formation_energy_eV_per_atom": -1.24, "energy_above_hull_meV_per_atom": 51, "cohesive_energy_eV_per_atom": 5.43, "band_gap_eV": 4.21, "gap_is_direct": true, "least_direct_gap_eV": 4.21, "density_g_per_cm3": 3.78, "volume_Å3_per_atom": 12.72, "magnetic_order": "none", "dimensions_of_bonding": 3, "is_polar": true, "nearest_neighbours_Å": {"Si–O": 1.63, "Si–N": 1.71, "Ge–O": 1.75}, "neighbours": {"Ge": "1 O at 1.75 Å and 3 N (2 at 1.82 and 1 at 1.83 Å) [GeON₃ tetrahedron, angles 105 to 114°]", "Si": "1 O at 1.63 Å and 3 N (1 at 1.71, 1 at 1.73 and 1 at 1.74 Å) [SiON₃ tetrahedron]", "O1": "2 Ge at 1.75 Å (134° apart)", "O2": "2 Si at 1.63 Å (150° apart)", "N1": "1 Si at 1.71 Å and 2 Ge at 1.82 Å", "N2": "2 Si at 1.73 and 1.74 Å and 1 Ge at 1.83 Å"}, "shortest_distances_of_other_pairs_Å": {"Ge–Si": 3.01, "Ge–Ge": 3.1, "Si–Si": 3.14}, "lowest_mixture_of_other_formulas": [{"formula": "Ge3N4", "space_group": "P6_3/m", "share_of_atoms": 0.467, "formation_energy_eV_per_atom": -0.164, "structure_is_from": "the Materials Project"}, {"formula": "Si2ON2", "space_group": "Cmc2_1", "share_of_atoms": 0.333, "formation_energy_eV_per_atom": -1.831, "structure_is_from": "the Materials Project"}, {"formula": "SiO2", "space_group": "P3_221", "share_of_atoms": 0.2, "formation_energy_eV_per_atom": -3.021, "structure_is_from": "the Materials Project"}], "energy_above_that_mixture_meV_per_atom": 51}, "structure": {"cell": {"a": 5.623, "b": 9.077, "c": 4.987, "beta": 90.49}, "sites": [["Ge", "4b", 0, 0.1781, 0], ["Si", "4b", 0.195, 0.3266, 0.4952], ["O", "2a", 0.1119, 0, 0.9485], ["O", "2a", 0.6585, 0, 0.4212], ["N", "4b", 0.2124, 0.2989, 0.8346], ["N", "4b", 0.4633, 0.2734, 0.354]], "relaxed_in": "r²SCAN", "before_relaxation": {"source": "a calculated one from the Materials Project", "space_group": "Cm", "cell": {"a": 5.683, "b": 9.133, "c": 5.034, "beta": 90.47}, "sites": [["Ge", "4b", 0, 0.1787, 0], ["Si", "4b", 0.1965, 0.3259, 0.495], ["O", "2a", 0.1139, 0, 0.9472], ["O", "2a", 0.6601, 0, 0.4202], ["N", "4b", 0.2133, 0.2985, 0.8343], ["N", "4b", 0.464, 0.2727, 0.3543]]}}, "notes_on_the_results": {"notes": ["Through its 1 O and 3 N, Ge shares corners with 3 Ge (Ge–N/O–Ge 117 to 134°) and 4 Si. Through its 1 O and 3 N, Si shares corners with 4 Ge and 3 Si (Si–N/O–Si 129 to 150°).", "The formation energy is relative to diamond Ge, diamond Si, O₂ molecules and N₂ molecules.", "Another structure of this formula, one from the Materials Project in space group P2_1, lies 1 meV per atom below the crystal, which counts as a tie, and has nearly the same volume.", "No moments survive from a start with parallel spins.", "The band gap is direct, at Γ."]}, "run_times": {"relaxation_and_ground_state": ["r²SCAN single point, 2 runs (10 atoms): 8 s (72 k-points, spin-polarised) and 14 s (300 k-points) on 4 vCPUs.", "r²SCAN relaxation (10 atoms, 72 k-points, 5 steps): 13 s on 4 vCPUs (Intel Xeon 6975P-C).", "r²SCAN single point with band energies, 2 runs (10 atoms, 72 k-points): 8 s (bands at 5 k-points) and 26 s (bands at 150 k-points) on 4 vCPUs (Intel Xeon).", "Together these used 4.6 vCPU-minutes."]}}